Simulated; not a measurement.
{"formula": "Y5MgIn4", "space_group": "P4/mmm", "property": "Bader charges", "method": {"name": "r²SCAN, with Bader's analysis of the density", "program": "our DFT code", "known_error": "In our tests on over 100 crystals, our DFT code's and VASP's mean charges of an element differed by 0.01 e in the median, and by about 0.3 e at most, in perchlorates, where our DFT code's match a calculation with all the electrons."}, "notes": ["Sites are numbered by element in the order of the structure's list, and are given only where an element's atoms differ by 0.05 e or more.", "A Bader charge is not an oxidation state: in a salt it's usually smaller, and in an alloy it also counts how the atoms share the space.", "Our own script averages the atoms' charges, and gives any maximum of the density on a bond between two like atoms of a non-metal or metalloid to those atoms.", "Electrons between the atoms, as in an electride, count as an atom's unless the density has a maximum there."], "structure": {"cell": {"a": 3.769, "c": 18.713}, "sites": [["Y", "1a", 0, 0, 0], ["Y", "2g", 0, 0, 0.1996], ["Y", "2g", 0, 0, 0.3999], ["Mg", "1d", 0.5, 0.5, 0.5], ["In", "2h", 0.5, 0.5, 0.0999], ["In", "2h", 0.5, 0.5, 0.3025]], "relaxed_in": "r²SCAN", "starting_structure": "a calculated one from the Alexandria database"}, "values": {"mean_charges_e": {"Y": 1.34, "Mg": -0.62, "In": -1.52}, "charges_of_unlike_sites_e": {"Y1": 1.41, "Y2": 1.41, "Y3": 1.23, "In1": -1.42, "In2": -1.62}, "mean_basin_volumes_Å3": {"Y": 19.4, "Mg": 26.5, "In": 35.6}}, "ground_state": {"method": "r²SCAN", "program": "our DFT code", "energy_above_hull_meV_per_atom": 55, "magnetic_order": "none"}, "run_times": {"this_property": ["Our DFT code, r²SCAN single point with Bader charges (10 atoms, 507 k-points): 32 s on 4 vCPUs (Intel Xeon)."]}}